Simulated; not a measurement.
{"step": "Cu(iPr-amd)* → Cu(CH3CH(CH3)NC(CH2)NCH(CH3)CH3)* + H*", "abbreviations": {"iPr-amd": "N,N'-diisopropylacetamidinate, C8H17N2"}, "face": "η₂-CuAl(001)", "about": "Part of a network of reactions for the thermal atomic layer deposition of CuAl on itself. The slab was cut from the crystal at rev-vdW-DF2's lattice (a = 12.064, b = 4.085, c = 6.914 Å), and is 11.3 Å thick, with its lowest 70% of atoms held and Al and Cu outermost. That cell is monoclinic, with β = 124.9°. In rev-vdW-DF2 it had the lowest surface energy of 43 endings of 6 low-index faces that aren't polar, each in its smallest cell, at chemical potentials midway between those of the film's equilibria with its two neighbouring solids. In rev-vdW-DF2's tests of this slab with Cl, CO and an adatom, a finer k-mesh than the energies' moved an energy of adsorption by up to 0.02 eV (1.6%), a wider cell (where the site was the same) by 0.01 eV (1.1%), and more held layers by 0.05 eV (3.6%), where the percentages are of those energies' mean size. The film is taken to be this form of the crystal, though it may grow in another, or be amorphous.", "method": "Plane-wave PAW DFT in our DFT code. rev-vdW-DF2 made the structures and vibrations, from starts that learned potentials proposed, and r²SCAN+rVV10, optB88-vdW and RPBE are single points on those structures. optB88-vdW is close kin to rev-vdW-DF2, so their agreement shows little, and RPBE has no dispersion, so it binds large fragments too weakly. A star marks what is adsorbed. Each fragment is alone in its cell on a clean face, where a film that grows is crowded and rough. Energies are electronic, with no zero-point energy unless they say so. The slab is Al72Cu66, with its lowest 96 atoms held, in a cell of 1.48 nm² by 30 Å, with a dipole correction. Its k-mesh is 2×2 shifted for structures and 3×3 shifted for energies, which are extrapolated from a Gaussian smearing of 0.2 eV. Each energy had a search for lower electronic states. rev-vdW-DF2's also tested for a magnet, and the other methods have spin only where it found one. Wavenumbers are with the slab held still, so by the reduced mass the stretch of a bond to one of its atoms is too low, by up to about half where that atom is much the lighter. Reactants and products are each at their lowest found, and apart, from runs that aren't among those timed here. For a metal complex that any cycle doses, a whole silane, H2, O2, O3 and N2O, that is only among the forms in which it lands from the gas. Free molecules and solids were relaxed in rev-vdW-DF2 too, in cells and meshes of their own, and each method has one cutoff for them and the slab. Atoms count as bonded within 1.22 times the sum of their covalent radii plus 0.1 Å, and hollows of different stacking aren't told apart.", "search": "The learned potential PET-MAD began 18 scans and 40 guesses with the bonds half made, and refined the lowest, which it also tried at 24 other places. Another learned potential climbed from 32 copies of the lowest tops. DFT tried 3 of the lowest paths, and a lower one may exist. Moves between sites and conformers are taken to be faster than the step. One calculator jumped between all these structures, which is the likely cause of any warning on its trajectory's energy.", "known_errors": ["Against 15 barriers of small molecules on Ru, Rh, Ir and NiAl, derived from measurements (three are those of functionals that match molecular beams, one of them RPBE), the mean absolute error was 0.41 eV (46% of the mean size) in rev-vdW-DF2, 0.50 (55%) in r²SCAN+rVV10, 0.35 (39%) in optB88-vdW and 0.16 (18%) in RPBE. On average rev-vdW-DF2 put the 7 from the gas 0.56 eV (77%) too low, the 5 splittings on the surface 0.29 eV (31%) too low and the 3 recombinations 0.28 eV (22%) too high. In rev-vdW-DF2, 29 differences between them of over 0.2 eV (0.87 on average) were 58% off, and 86% had the right sign. So rev-vdW-DF2 missed our pass mark (0.2 eV and 25%, with differences under 50% off and 85% right in sign). RPBE met it. Trends between faces are barely tested. No measured case had a halogen, a precursor or a large ligand, or was on Mo or a silicide.", "In all 26 whole reactions that were checked against tabulated enthalpies (of metal halides, carbonyls and RuO₄), all four methods put the way from the gaseous precursor to the film too far uphill, by a mean 1.6 to 1.9 eV a molecule (47% to 57% of the mean size). Their spread doesn't show this error, and how it's shared among the steps is unknown.", "A random 162 steps were searched again on PET-MAD alone, about three times as hard and from another seed. In rev-vdW-DF2 its top was over 0.1 eV lower (about 14% of a typical barrier) in 24, and that much higher in 11. Only 10 of the lower ones were converged saddles that lead to the products, and those were at most 0.5 eV lower.", "As a test of the program alone, VASP made r²SCAN+rVV10 single points on the same structures for 1099 steps of smaller fragments without spin. Its barriers differed from our DFT code's by a mean 0.004 eV (0.6% of their mean size), and by at most 0.03."], "outcome": "The top is a saddle that was converged on DFT's forces, with a negative curvature along its mode. DFT relaxations from its two sides gave the structures before and after it. Those could stop at 0.05 eV/Å, so either may be a shelf and no true minimum.", "top_above_the_reactants_eV": {"rev-vdW-DF2": 1.22, "r²SCAN+rVV10": 1.24, "optB88-vdW": 1.24, "RPBE": 1.6, "range": "0.38 eV, 29% of their mean size (0.02 eV without RPBE)"}, "top_above_the_free_molecule_eV": {"rev-vdW-DF2": -3.07, "r²SCAN+rVV10": -3.51, "optB88-vdW": -3.2, "RPBE": -1.06, "range": "2.45 eV, 90% of their mean size (0.44 eV without RPBE)", "signs": "agree"}, "reaction_energy_eV": {"rev-vdW-DF2": 0.15, "r²SCAN+rVV10": 0.27, "optB88-vdW": 0.04, "RPBE": 0.4, "range": "0.36 eV, 167% of their mean size (0.23 eV without RPBE)", "signs": "agree"}, "rates": {"about": "By transition-state theory, at kT/h over the highest in free energy of the top and the two sides, with no tunnelling, diffusion or count of equivalent paths. Where two fragments meet, a constant is per site, and is to be multiplied by both coverages. The adsorbate's atoms vibrate harmonically on a rigid slab, with imaginary modes and those under 50 cm⁻¹ raised to that, which understates the entropy of what is loosely bound.", "°C": [200, 300, 400], "forward": {"rev-vdW-DF2_zero_point_change_to_the_top_eV": -0.24, "rev-vdW-DF2_prefactor_over_the_top_at_300_°C_per_s": "2.3e+12", "log10_rate_constant_per_s": {"rev-vdW-DF2": [1.8, 3.7, 5.1], "r²SCAN+rVV10": [1.6, 3.6, 5.0], "optB88-vdW": [1.6, 3.6, 4.9], "RPBE": [-2.2, 0.4, 2.3], "range": [4.0, 3.3, 2.8], "range_without_RPBE": [0.2, 0.1, 0.2]}}, "backward": {"rev-vdW-DF2_zero_point_change_to_the_top_eV": -0.08, "rev-vdW-DF2_prefactor_over_the_top_at_300_°C_per_s": "1.5e+13", "log10_rate_constant_per_s": {"rev-vdW-DF2": [2.5, 4.4, 5.8], "r²SCAN+rVV10": [3.7, 5.4, 6.6], "optB88-vdW": [1.2, 3.3, 4.8], "RPBE": [1.2, 3.3, 4.8], "range": [2.5, 2.1, 1.8], "range_without_RPBE": [2.5, 2.1, 1.8]}}, "from_the_gas": {"about": "Of an ideal gas that is trapped at every collision, and then either leaves or takes this step, on 15 sites a nm².", "collisions_per_site_and_s_at_10_Pa": [5600.0, 5100.0, 4700.0], "log10_chance_per_collision": {"rev-vdW-DF2": [0.0, 0.0, 0.0], "r²SCAN+rVV10": [0.0, 0.0, 0.0], "optB88-vdW": [0.0, 0.0, 0.0], "RPBE": [0.0, 0.0, 0.0], "range": [0.0, 0.0, 0.0], "range_without_RPBE": [0.0, 0.0, 0.0]}}}, "in_rev-vdW-DF2": {"apart": {"Cu(iPr-amd)*": "Cu to 3 Al and 2 Cu; N to 1 Al", "Cu(CH3CH(CH3)NC(CH2)NCH(CH3)CH3)*": "Cu to 2 Al and 2 Cu; C to 1 Al; N to 2 Al", "H*": "H to 1 Al"}, "along_the_path": {"before": {"eV_against_the_top_on_the_structures_mesh": -0.96, "parting_C2–H3_Å": 1.1, "bonded": "Cu to 3 Al and 2 Cu; N to 1 Al (×2)"}, "top": {"eV_against_the_top_on_the_structures_mesh": 0.0, "parting_C2–H3_Å": 1.59, "bonded": "Cu to 3 Al and 2 Cu; H to 1 Cu; N to 1 Al (×2)"}, "after": {"eV_against_the_top_on_the_structures_mesh": -0.3, "parting_C2–H3_Å": 2.54, "bonded": "Cu to 3 Al and 2 Cu; H to 1 Al and 1 Cu; N to 1 Al (×2)"}}, "at_the_top": {"bonds_to_the_slab_Å": {"Cu1–Al(s)": [2.38, 2.59, 2.82], "Cu1–Cu(s)": [2.41, 2.62], "H3–Cu(s)": [1.73], "N7–Al(s)": [1.93], "N18–Al(s)": [1.99]}, "own_bonds_Å": {"C2–C6": 1.39, "Cu1–N7": 2.21, "C6–N7": 1.41, "N7–C8": 1.5, "C8–C10": 1.53, "C8–C14": 1.53, "Cu1–N18": 2.08, "C6–N18": 1.42, "N18–C19": 1.51, "C19–C21": 1.53, "C19–C25": 1.53}, "bader_charge_e": -1.63, "bader_charges_e": {"Cu1": -0.15, "C2": -0.07, "C6": 0.7, "N7": -1.34, "C8": 0.33, "C10": 0.02, "C14": 0.02, "N18": -1.3, "C19": 0.32, "C21": 0.02, "C25": 0.01}, "work_function_eV": {"clean": 4.1, "with_it": 3.5}, "d_band_centre_of_the_bonded_atoms_when_clean_eV": -3.53, "largest_move_of_a_slab_atom_Å": 0.45, "wavenumbers_cm-1": "859i 38 57 71 85 88 104 116 136 162 169 182 194 231 244 248 251 269 285 317 352 365 393 405 455 462 510 561 606 641 769 776 835 880 891 895 900 913 915 923 959 984 1041 1089 1103 1110 1112 1149 1149 1211 1292 1301 1328 1334 1338 1343 1356 1361 1374 1415 1424 1425 1432 1433 1440 1442 1452 1496 2879 2909 2916 2922 2923 2932 2979 2987 2987 2998 3000 3004 3007 3010 3056 3142", "structure_Å": "Cu1 0.00 0.00 1.39; C2 -3.25 1.67 2.83; H3 -3.98 1.65 1.42; H4 -3.33 2.73 3.08; H5 -4.00 1.03 3.30; C6 -2.04 1.13 2.43; N7 -0.93 1.89 2.04; C8 -0.25 2.74 3.07; H9 0.62 3.15 2.54; C10 -1.06 3.93 3.59; H11 -1.84 3.62 4.30; H12 -0.39 4.63 4.11; H13 -1.54 4.47 2.75; C14 0.27 1.87 4.22; H15 0.93 1.07 3.84; H16 -0.57 1.41 4.77; H17 0.85 2.48 4.93; N18 -1.93 -0.25 2.12; C19 -2.24 -1.17 3.27; H20 -2.14 -0.54 4.18; C21 -1.19 -2.28 3.35; H22 -0.18 -1.86 3.44; H23 -1.22 -2.89 2.43; H24 -1.38 -2.93 4.21; C25 -3.65 -1.78 3.28; H26 -3.74 -2.55 2.50; H27 -4.43 -1.03 3.10; H28 -3.84 -2.25 4.25; Cu(s) -0.35 0.10 -1.20; Al(s) -2.50 -0.65 0.25; Cu(s) 1.78 0.78 -0.03; Al(s) 1.10 -1.65 0.06; Al(s) -0.42 2.27 0.22; Cu(s) -4.62 0.83 0.04"}}, "notes": ["Whatever has over nine atoms other than H is in a wider cell than the rest. Each energy is taken against its own cell's clean slab."], "run_times": ["a search for a fragment's poses with the learned potential PET-MAD (166 atoms): 2,278 s on 16 vCPUs (AMD EPYC).", "a search for a step's saddles with the learned potential PET-MAD (166 atoms): 1,957 s on 16 vCPUs (AMD EPYC).", "rev-vdW-DF2 search for a saddle and its ends in our DFT code, with the learned potential PET-MAD choosing the steps (166 atoms): 1,605 s on 16 vCPUs (AMD EPYC).", "rev-vdW-DF2 relaxation of a slab in our DFT code (138 atoms): 83 s on 16 vCPUs (AMD EPYC).", "rev-vdW-DF2 single point on a slab in our DFT code, with a search for lower electronic states, 3 runs (138 to 166 atoms): 58 to 892 s each on 16 vCPUs (AMD EPYC, Intel Xeon).", "r²SCAN+rVV10 single point on a slab in our DFT code, with a search for lower electronic states, 2 runs (138 to 166 atoms): 311 to 375 s each on 16 vCPUs (AMD EPYC).", "optB88-vdW single point on a slab in our DFT code, with a search for lower electronic states, 2 runs (138 to 166 atoms): 238 to 314 s each on 16 vCPUs (Intel Xeon).", "RPBE single point on a slab in our DFT code, with a search for lower electronic states, 2 runs (138 to 166 atoms): 78 to 166 s each on 16 vCPUs (AMD EPYC, Intel Xeon).", "searches for saddles and their ends with a learned potential, and not DFT (166 atoms): 30 s on one shared H100.", "rev-vdW-DF2 force constants of an adsorbate by finite differences in our DFT code, 5 runs (166 atoms): 1,158 to 1,901 s each on 16 vCPUs (AMD EPYC, Intel Xeon)."]}